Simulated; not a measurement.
{"formula": "Sc4V2Ge3C3", "space_group": "C2/c", "property": "plasma frequency and Fermi velocity", "method": {"name": "r²SCAN", "program": "The DFT code and BoltzTraP2 26.3.1", "known_error": "In our tests on 28 metals, its plasma frequencies missed the measured ones by 13% in the median and were mostly too high, most of all in the magnets Fe and FeSn, at 1.7 and 2.6 times the measured."}, "notes": ["BoltzTraP2 interpolated the bands from 468 irreducible k-points. The sums over the Fermi surface are at 300 K, without spin–orbit coupling. The plasma frequency is Drude's, unscreened. All electrons are taken to have one mean free path λ, which isn't calculated. Correlations that make electrons heavier are left out."], "structure": {"cell": {"a": 9.612, "b": 5.584, "c": 13.422, "beta": 104.17}, "sites": [["Sc", "8f", 0.1169, 0.0755, 0.0978], ["Sc", "8f", 0.2124, 0.0872, 0.4022], ["V", "8f", 0.0613, 0.4132, 0.9246], ["Ge", "4e", 0, 0.8518, 0.25], ["Ge", "8f", 0.1353, 0.4493, 0.2482], ["C", "4c", 0.25, 0.25, 0], ["C", "8f", 0.0762, 0.2711, 0.5001]], "relaxed_in": "r²SCAN", "starting_structure": "a calculated one from the Open Quantum Materials Database"}, "values": {"plasma_frequency_eV": 2.41, "rms_fermi_velocity_1e5_m_per_s": 2.68, "resistivity_times_mean_free_path_1e-16_ohm_m2": 24.1, "lowest_plasma_frequency_eV": 1.5, "highest_plasma_frequency_eV": 2.93, "resistivity_times_mean_free_path_along_best_axis_1e-16_ohm_m2": 16.7, "resistivity_times_mean_free_path_along_worst_axis_1e-16_ohm_m2": 54.2}, "ground_state": {"method": "r²SCAN", "program": "dft", "energy_above_hull_meV_per_atom": 28, "magnetic_order": "none"}, "notes_on_the_results": {"notes": ["The plasma frequency is 2.93 eV at 2° from a, 2.56 along b and 1.50 at 2° from the normal to the ab plane, with a root mean square of 2.41. On their own k-mesh, these sums have 0.45 states per eV and atom at the Fermi level.", "The resistivity times λ is 16.7 × 10⁻¹⁶ Ω m² along a, 21.7 along b and 54.2 normal to the ab plane, with a harmonic mean of 24.1."]}, "run_times": {"this_property": ["r²SCAN single point with band energies, 5 runs (24 atoms, 144 k-points): from 23 s (bands at 70 k-points) to 1.8 min (bands at 320 k-points) on 16 vCPUs (Intel Xeon), summing to 6.0 min.", "BoltzTraP2, band interpolation and Boltzmann transport, 3 runs (24 atoms, 8 bands): from 3 s (70 irreducible k-points) to 3 s (468 irreducible k-points) on 4 vCPUs (Intel Xeon), summing to 9 s.", "Together these used 97 vCPU-minutes."]}}